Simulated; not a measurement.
{"formula": "Mg2Co3O8", "space_group": "P6_3mc", "property": "Bader charges", "method": {"name": "r²SCAN+U (U = 2.3 eV on Co), with Bader's analysis of the density", "program": "our DFT code", "known_error": "In our tests on over 100 crystals, our DFT code's and VASP's mean charges of an element differed by 0.01 e in the median, and by about 0.3 e at most, in perchlorates, where our DFT code's match a calculation with all the electrons."}, "notes": ["Sites are numbered by element in the order of the structure's list, and are given only where an element's atoms differ by 0.05 e or more.", "A Bader charge is not an oxidation state: in a salt it's usually smaller, and in an alloy it also counts how the atoms share the space.", "Our own script averages the atoms' charges, and gives any maximum of the density on a bond between two like atoms of a non-metal or metalloid to those atoms.", "The remaining notes are on the crystal's structure and ground state.", "In our tests on oxides, the gap in r²SCAN with a U missed measured ones by 0.5 eV on average, and was about as often too wide as too narrow.", "r²SCAN+U can choose the wrong magnetic order, or give one to a crystal that really has none."], "caution": "The crystal's structure or ground state is in some doubt; see the notes after the results.", "structure": {"cell": {"a": 5.648, "c": 9.236}, "sites": [["Mg", "2b", "1/3", "2/3", 0], ["Mg", "2b", "1/3", "2/3", 0.4033], ["Co", "6c", 0.1641, 0.8359, 0.6802], ["O", "2a", 0, 0, 0.0733], ["O", "2b", "1/3", "2/3", 0.788], ["O", "6c", 0.1575, 0.8425, 0.2788], ["O", "6c", 0.4813, 0.5187, 0.5655]], "relaxed_in": "r²SCAN+U (U = 2.3 eV on Co)", "starting_structure": "a calculated one from the Alexandria database"}, "values": {"mean_charges_e": {"Mg": 1.76, "Co": 1.67, "O": -1.07}, "charges_of_unlike_sites_e": {"O1": -0.86, "O2": -1.13, "O3": -0.99, "O4": -1.2}, "mean_basin_volumes_Å3": {"Mg": 4.8, "Co": 6.7, "O": 12.2}}, "ground_state": {"method": "r²SCAN+U", "program": "our DFT code", "energy_above_hull_meV_per_atom": 79, "magnetic_order": "ferromagnetic", "kind_of_order_is_decided_in_this_method": false}, "notes_on_the_results": {"notes": ["The remaining notes are on the crystal's structure and ground state.", "The magnetic order is undecided, since the lowest states are too close to rank with confidence.", "The gap depends on the order: in r²SCAN+U and on the same k-points, another state, with opposed spins and no net moment, has a gap that is 0.23 eV wider."]}, "run_times": {"this_property": ["Our DFT code, r²SCAN+U single point with Bader charges (26 atoms, 192 k-points, spin-polarised): 66 s on 16 vCPUs (AMD EPYC)."]}}